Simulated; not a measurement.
{"formula": "Ca6ZnGa", "space_group": "I4/mmm", "property": "orbital make-up of the electronic states", "method": {"name": "r²SCAN, with Löwdin's projections of the states", "program": "our DFT code", "known_error": "In our tests on 61 crystals, our DFT code and VASP agreed within 0.05 eV on a centre and 1 point on a share nine times in ten, but another choice of orbitals often changes a share by 10 to 60% of itself, and typically moves a centre by 0.1 eV, or by 0.3 for an early metal's d and 0.7 for a metal's p."}, "notes": ["Our DFT code projects the states on free atoms' orbitals, made orthogonal by Löwdin's method, and our own script averages over energy, so counts and shares are approximate.", "A shell's centre is the mean energy of the middle 80% of its filled states, over all its element's atoms, and its marks are the means around their 10% and 90% points. Its count includes its share of the bonds, so a formally empty shell has one too.", "In our tests against measurement (in arXiv:1505.05245 and arXiv:2007.11150), r²SCAN put the d states of Zn and Cd 1.6 to 3.2 eV too high.", "Energies are from the Fermi level, and states are counted down to −17 eV. A shell may have gaps between its marks, so its centre is a mean and needn't be a level. Weight in a distant band can pull a mark far out, and the centre too.", "Densities of states are of both spins, and are converged to about 5%, except beside narrow peaks and in dips. Those at the Fermi level are averaged over about 0.1 eV, so beside a steep edge they take in its tail.", "The rest of the states lies in shells that aren't named, such as most elements' outer s, or in no orbital, as between the atoms. Most metals' empty p shells aren't projected on, so their neighbours' counts and shares take in part of that weight.", "The empty d shell of Ca is projected on for the shares, and not for the counts.", "The d shell of Ca is wide enough to take in part of the neighbours' states, so its weight at the Fermi level can be too high."], "structure": {"cell": {"a": 5.296, "c": 18.958}, "sites": [["Ca", "4e", 0, 0, 0.2504], ["Ca", "8g", 0, 0.5, 0.092], ["Zn", "2a", 0, 0, 0], ["Ga", "2b", 0, 0, 0.5]], "relaxed_in": "r²SCAN", "starting_structure": "a calculated one from the Alexandria database"}, "values": {"filled_shells": {"Zn 3d": {"electrons_per_atom": 10.0, "centre_eV": -7.25, "lower_mark_eV": -7.3, "upper_mark_eV": -7.2}, "Ga 4s": {"electrons_per_atom": 1.7, "centre_eV": -5.75, "lower_mark_eV": -6.6, "upper_mark_eV": -2.9}, "Ga 4p": {"electrons_per_atom": 3.6, "centre_eV": -1.19, "lower_mark_eV": -3.0, "upper_mark_eV": -0.3}}, "states_at_the_fermi_level_per_eV_per_atom": 0.66, "mean_states_per_eV_per_atom_in_ranges_from_the_fermi_level": {"−1.5 to 0 eV": 0.7, "−0.3 to 0 eV": 0.85, "0 to 0.3 eV": 0.64, "0 to 1.5 eV": 0.98}, "shares_at_the_fermi_level_percent": {"Ca 3d": 59, "Ga 4p": 11, "Ga 4s": 1, "the rest": 29}, "states_at_the_fermi_level_per_eV_per_atom_of_its_element": {"Ca 3d": 0.52, "Zn 3d": 0.007, "Ga 4s": 0.03, "Ga 4p": 0.58}}, "ground_state": {"method": "r²SCAN", "program": "our DFT code", "energy_above_hull_meV_per_atom": 27, "magnetic_order": "none"}, "notes_on_the_results": {"notes": ["Within 1.5 eV of the Fermi level the density of states, per eV and atom and averaged over about 0.1 eV, is highest (1.53) at +1.30 eV. Within 1.5 eV of the Fermi level it is lowest (0.52) at the lower end of that range."]}, "run_times": {"this_property": ["Our DFT code, r²SCAN single point with density of states, 2 runs (8 atoms, 7×7×7 k-mesh, 13×13×13 k-mesh for the density of states): 19 to 21 s each on 16 vCPUs (AMD EPYC).", "Of these, the runs added for the analysis of the shells (methods run: r²SCAN) used 5.6 vCPU-minutes.", "Of these, the runs added for the analysis of the Fermi level (methods run: r²SCAN) used 5.1 vCPU-minutes.", "A calculation may also rest on runs that weren't added for it."]}}